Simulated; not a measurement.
{"material": "amorphous As₂₆Te₅₀Se₂₄", "nominal_atomic_percent": {"As": 26.0, "Se": 24.0, "Te": 50.0}, "how_its_cells_were_made": "A learned potential (a NEP) cooled 6 melts of about 100 atoms (starting temperature 1200 K) at 0.7 K/ps, under 0.3 GPa, and another, PET-MAD, annealed them. VASP, in r²SCAN+rVV10 without spin, then relaxed each glass's atoms and volume at 0 K. The melts were cooled under a load, which was chosen to bring six trial glasses near their measured densities. So fast a quench leaves more disorder than a real glass has, and the composition may really crystallise or unmix.", "cells": 6, "density": {"method": "The volume that VASP's r²SCAN+rVV10 gave after the learned potential's quench.", "known_error": "It was about 4% under the measured density in 32 chalcogenide glasses and films.", "g_per_cm3": 5.19}, "thermal_conductivity": {"method": "Calculated by the harmonic theory of Allen and Feldman, in r²SCAN+rVV10 without spin, by our plane-wave PAW DFT code. That relaxed each cell's atoms again at its volume, to 0.003 eV/Å, and found its force constants by perturbation theory, at 300 eV and Γ. They were interpolated to 4×4×4 wavevectors, with the long-ranged forces of the Born charges. Those forces are left out in cells 1, 2 and 6, where the filled and empty levels at that k-point, which may be a defect's, lie within 0.5 eV, and the levels there are smeared by 0.05 eV. A mode's diffusivity sums its couplings to the others by the heat flux, and we gave that sum's delta function a Gaussian's standard deviation of 0.29 to 0.3 meV, which is four spacings of the lower half of the modes. The modes have Bose–Einstein statistics, and the structure is frozen at every temperature. Anharmonicity, the long free paths of sound waves, any electrons' heat and a film's interfaces are left out.", "known_error": "It usually reads low, and it failed its check on changes. For about 35 chalcogenide glasses and films at room temperature, it gave a median of about 0.75 of the measured value, and 0.6 to 1.15 for eight in ten. Most bulk selenides read about 0.7, as did Ge₂Sb₂Te₅, the best-measured film, while one laboratory's films and two Te-rich glasses mostly read high. It followed the changes among bulk Ge–Ga–Se glasses, but among like tellurides it did worse than assuming none. Other temperatures are unchecked, and many such glasses soften or crystallise below 600 K.", "numerical_tests": "In tests on about ten chalcogenide cells, another k-point moved the value at 300 K by up to 4%, and the recommended 500 eV by about 1% at most. Leaving out the Born charges' forces lowered it by 2 to 6%. VASP's force constants, with our own sum, gave 7% more in one cell. Twice the atoms moved GeSe₂'s by −1 ± 3%.", "at_300_k_w_per_m_k": 0.131, "its_standard_error_over_the_cells": 0.003, "by_cell_at_300_k_w_per_m_k": {"1": 0.121, "2": 0.128, "3": 0.132, "4": 0.142, "5": 0.127, "6": 0.137}, "thermal_diffusivity_at_300_k_mm2_per_s": 0.107, "by_temperature_w_per_m_k": {"100 K": 0.124, "150 K": 0.128, "200 K": 0.13, "250 K": 0.131, "300 K": 0.131, "400 K": 0.132, "500 K": 0.132, "600 K": 0.132}}, "minimum_thermal_conductivity": {"method": "Cahill and Pohl's formula, for comparison, with the speeds of sound from Voigt's averages of VASP's r²SCAN+rVV10 elastic constants. For those a learned potential proposed how the ions follow a strain.", "known_error": "It reads high. For about 35 chalcogenides, the value at 300 K was a median 1.3 times the measured one, and 1.1 to 2.1 for eight in ten. Such cells' Young's moduli average about 14% under the measured ones, so the speeds are probably a little low.", "longitudinal_and_transverse_speeds_km_per_s": [2.15, 1.16], "at_300_k_w_per_m_k": 0.24, "at_high_temperature_w_per_m_k": 0.24}, "thermodynamics": {"method": "Our harmonic sums over the same r²SCAN+rVV10 modes of our DFT code, at constant volume.", "known_error": "They weren't checked against measurements. They leave out anharmonicity, expansion, the glass transition and the configurational entropy.", "heat_capacity_j_per_g_k": {"100 K": 0.191, "150 K": 0.216, "200 K": 0.227, "250 K": 0.233, "300 K": 0.236, "400 K": 0.239, "500 K": 0.241, "600 K": 0.242}, "vibrational_entropy_at_300_k_j_per_k_and_mole_of_atoms": 47.0, "zero_point_energy_mev_per_atom": 20.9}, "vibrations": {"method": "Our sums over the same harmonic r²SCAN+rVV10 modes and Allen–Feldman diffusivities of our DFT code, with the cells pooled. A participation ratio is 1 where all atoms share a mode's energy equally.", "known_error": "They weren't checked against measurements. In four cells of various glasses, VASP's wavenumbers agreed within about 5 cm⁻¹ (root mean square). So small a cell describes the lowest band poorly, and overstates a localised mode's participation ratio.", "columns": ["per cent of the modes", "their mean diffusivity in mm²/s", "per cent of the conductivity at 300 K", "their mean participation ratio at Γ", "per cent of the infrared intensity at Γ, by the Born charges of cells 3, 4 and 5"], "by_wavenumber_per_cm": {"0 to 20": [3.8, 0.407, 14.8, 0.42, 1.1], "20 to 40": [12.3, 0.253, 29.9, 0.47, 3.9], "40 to 60": [14.4, 0.173, 24.0, 0.46, 6.7], "60 to 80": [14.0, 0.12, 16.0, 0.42, 8.4], "80 to 100": [10.6, 0.078, 7.8, 0.34, 8.4], "100 to 120": [6.4, 0.039, 2.4, 0.19, 7.2], "120 to 140": [4.2, 0.02, 0.8, 0.1, 8.3], "140 to 160": [4.7, 0.018, 0.8, 0.09, 9.6], "160 to 180": [6.5, 0.019, 1.1, 0.1, 10.2], "180 to 200": [6.8, 0.016, 1.0, 0.09, 10.8], "200 to 220": [5.7, 0.014, 0.7, 0.08, 11.1], "220 to 240": [4.7, 0.008, 0.3, 0.07, 7.4], "240 to 260": [4.5, 0.009, 0.4, 0.07, 4.8], "260 to 280": [1.5, 0.005, 0.1, 0.05, 2.2], "280 to 300": [0.1, 0.0, 0.0, 0.02, 0.0]}}, "dielectric_response": {"method": "Perturbation theory in r²SCAN+rVV10 by our DFT code, on one shifted k-point, with the ions' part from the harmonic modes at Γ. One soft mode can dominate that part in a cell, so these are medians over cells 3, 4 and 5.", "known_error": "These weren't checked against measurements, and defect levels in a quenched cell's gap can inflate them. In 99 chalcogenide cells the electronic constant was a median 6% above that of a method in VASP, and the static one 9%. In cells 3, 4 and 5, the program warned that the k-points may be too few for this response.", "electronic_dielectric_constant": 14.2, "static_dielectric_constant": 25.5, "mean_born_charges_e": {"As": 1.63, "Se": -1.38, "Te": -0.18}}, "run_times": ["r²SCAN+rVV10 relaxation, perturbation theory and Allen–Feldman sums in our DFT code, 3 runs (100 atoms): 1,223 to 2,813 s each on 16 vCPUs (AMD EPYC).", "r²SCAN+rVV10 relaxation, perturbation theory with a field and Allen–Feldman sums in our DFT code, 3 runs (100 atoms): 2,757 to 3,262 s each on 16 vCPUs (AMD EPYC)."]}